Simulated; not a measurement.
{"material": "amorphous SiO₂/largely crystalline HfO₂ with an oxide layer of 50% Dy and 50% Ti", "family": "dipole layers between amorphous silica and largely crystalline hafnia", "design": {"dopant": "Dy", "codopant": "Ti", "share": 50}, "added_cations_1e14_per_cm2": {"Dy": 3.63, "Ti": 3.63}, "method": "Learned potentials made this structure. NEP89 quenched the two films, and PET-MAD relaxed them, and then, with every mass set to 25 u, melted the middle of the stack at 5000 K, held it at 3200 K for 4.5 ps, cooled it to 1400 K in 9 ps and then to 100 K, and relaxed it. r²SCAN in our DFT code at 500 eV (PAW, Γ point, dipole correction) then relaxed it for up to 12 steps, towards 0.12 eV/Å. Atoms tagged 0 stayed where the potentials put them, and those tagged 2 moved as one body. The undoped stacks' and crystalline oxides' values were calculated beforehand in our DFT code, with the same PAW files. A threshold shift is the vacuum step of a blank, which is the same stack with a layer of HfO₂, less this stack's. The learned potential is poor for open 4f shells, so it melted Y in place of Dy, and only the DFT relaxation tells the two apart. There Dy is trivalent, with its 4f electrons held in the core, so their levels are left out of the gap.", "check_against_measurements": "This method missed its check: for six elements, differences between mean shifts were 0.32 V off, where 0.25 was allowed and predicting no change gives 0.44. That supports a large change's direction, and not its size. The other quantities are unchecked. Measured with Dy alone, in other stacks: about −0.25 V from a 1 nm cap, of which an unknown share reached the interface (Van Elshocht et al., Journal of Vacuum Science and Technology B 27, 209, 2009). Measured with Ti alone, in other stacks: about +0.25 V for 1 nm of its oxide (Maeng et al., Applied Physics Letters 96, 082905, 2010).", "limits": "There is no silicon channel, gate metal or fixed charge, and the layer was put at the interface by hand. The potentials have no explicit long-range electrostatics. PET-MAD's energies favour large dipoles more than r²SCAN's do, so it probably exaggerates differences between layers. The slab's free faces can set its gap. The melt's height is fixed by an assumed volume for each oxide, which the added thickness mostly repeats.", "note": "This is one small glass. Its step scatters from glass to glass by 0.6 to 1.2 V, depending on the layer, so only the mean of many is a prediction. A state's shares are as our DFT code divides it among the atoms, and another division would give other shares.", "caution": "Some of these results are doubtful; see the notes after them.", "zero_of_the_shifts": "The blank only adds HfO₂ to HfO₂, which should shift nothing, yet its vacuum step lies 0.26 ± 0.05 V from that of the stack with no layer, for an unknown cause. So the zero of these shifts is unsure by about that much, and those from the blank were mostly more negative than the measured ones. This layer's mean shift is negative from the blank and positive from the stack with no layer, so the calculation doesn't show which way it moves a threshold.", "threshold_shift_of_all_cells_V": {"mean": -0.219, "standard_error": 0.068, "cells": 127, "mean_from_the_stack_with_no_layer": 0.053}, "r2SCAN": {"vacuum_step_hafnia_less_silica_eV": -0.575, "slab_gap_eV": 3.324, "highest_filled_state_shares": {"O": 0.96, "Si": 0.0, "Hf": 0.04, "Dy": 0.0, "Ti": 0.0}, "lowest_empty_state_shares": {"O": 0.2, "Si": 0.01, "Hf": 0.02, "Dy": 0.01, "Ti": 0.76}, "threshold_shift_V": -0.926, "largest_force_left_eV_per_angstrom": 0.115, "dopants": {"Dy": {"effective_coordination_number": 5.54, "oxygen_bond_angstrom": 2.274, "share_of_its_oxygens_on_Si": 0.19, "share_of_its_oxygens_on_Hf": 0.67}, "Ti": {"effective_coordination_number": 4.04, "oxygen_bond_angstrom": 1.838, "share_of_its_oxygens_on_Si": 0.38, "share_of_its_oxygens_on_Hf": 0.5}}, "Si_O_Si_bridges": 43, "oxygens_on_one_Si": 10, "O_O_bonds": 0}, "structure_from_the_learned_potentials": {"cell_angstrom": [10.5, 10.5, 29.0], "elements": "O Si O O O O Si O O O Si O O O Si O O Si O Si O Si O O O Si O Si Si O Si Si O O O O Si O O O O O Si O O O O O Si Si Si Si O O O O O O O O Si O O Si Si Si O O Si O Si O O Hf O Hf Hf Hf Hf O Hf O Hf Hf O O Hf O Hf O Hf O Hf O O Hf O O O Hf O Hf O O O O O O O O O O Hf O O O O O O O O O O O Hf Hf Hf O Hf O O Hf O O O O Hf O Hf O Hf O O O O O Dy Ti Ti O Dy O Ti Ti O O O Dy O O O Dy O O O O", "tags": "0101000010011010010001010111010000100011110111101101010110111110100100111122112212211212121122221111122122211221212221111222122111121211122221211111111111111111111111", "positions_angstrom": [[2.121, 7.28, 5.204], [6.83, 9.739, 9.393], [10.264, 1.556, 7.94], [4.821, 1.74, 11.657], [2.691, 8.242, 7.694], [8.355, 8.876, 6.759], [4.831, 10.38, 6.088], [0.05, 10.174, 5.979], [8.618, 4.874, 12.552], [6.27, 8.581, 8.327], [0.687, 0.964, 6.716], [1.333, 6.765, 12.401], [1.188, 2.628, 10.087], [10.127, 7.461, 5.576], [0.517, 7.352, 11.166], [0.096, 8.623, 7.991], [5.405, 4.219, 6.354], [5.844, 5.287, 10.073], [1.073, 3.748, 7.544], [0.381, 2.865, 8.699], [3.674, 9.359, 5.51], [8.497, 1.668, 9.755], [3.021, 3.514, 5.681], [7.966, 9.098, 10.413], [0.8, 4.905, 5.221], [6.074, 2.723, 11.519], [3.691, 7.069, 16.654], [4.8, 9.576, 13.351], [0.868, 6.426, 5.788], [5.551, 3.749, 10.398], [1.425, 3.586, 5.969], [3.498, 0.993, 8.311], [4.831, 1.484, 5.614], [4.603, 10.494, 7.681], [7.535, 0.644, 8.835], [6.742, 6.724, 6.597], [9.913, 8.779, 6.529], [4.023, 2.496, 7.913], [3.243, 0.698, 9.852], [9.949, 2.614, 12.269], [8.812, 10.119, 12.857], [9.693, 6.524, 10.798], [6.857, 8.356, 6.841], [5.207, 6.145, 11.315], [1.465, 7.361, 9.865], [9.272, 3.066, 9.328], [7.443, 5.544, 10.145], [1.055, 6.288, 7.407], [5.863, 6.74, 12.687], [8.327, 5.977, 11.421], [1.317, 7.613, 8.297], [7.555, 10.442, 13.916], [0.813, 2.128, 5.566], [1.265, 0.848, 12.354], [2.126, 0.716, 7.458], [3.738, 9.969, 12.178], [1.977, 3.374, 12.453], [6.137, 9.443, 5.845], [7.484, 2.065, 10.99], [10.487, 8.866, 11.538], [4.334, 0.369, 10.993], [9.558, 0.624, 10.459], [5.04, 8.012, 13.137], [5.452, 5.758, 6.968], [9.163, 9.788, 11.272], [3.242, 7.932, 6.176], [4.287, 6.706, 6.361], [5.555, 10.091, 10.294], [4.372, 2.923, 6.37], [5.309, 5.519, 8.574], [0.975, 2.298, 11.736], [7.456, 7.065, 12.326], [1.968, 7.108, 19.264], [5.795, 0.956, 18.424], [2.535, 3.436, 21.774], [4.286, 4.85, 22.26], [3.148, 8.943, 16.224], [9.138, 3.136, 19.582], [4.285, 10.097, 22.274], [6.04, 5.962, 21.98], [3.492, 1.582, 16.625], [9.534, 3.432, 21.778], [0.785, 4.847, 22.26], [3.57, 6.109, 18.61], [4.212, 10.362, 17.328], [2.535, 0.71, 21.978], [8.241, 8.833, 16.754], [4.284, 8.723, 23.745], [7.771, 2.606, 16.375], [7.782, 3.474, 23.733], [2.622, 8.888, 19.623], [4.175, 2.201, 18.591], [9.536, 2.181, 23.362], [2.535, 8.684, 21.79], [4.282, 3.478, 23.731], [0.786, 10.096, 22.274], [1.903, 0.47, 15.679], [5.849, 1.732, 16.557], [1.848, 8.286, 14.752], [0.388, 0.364, 17.235], [6.927, 4.428, 16.247], [7.787, 4.848, 22.264], [0.785, 6.282, 23.791], [7.438, 7.231, 19.238], [4.286, 1.039, 23.79], [6.033, 3.438, 21.776], [6.033, 8.685, 21.79], [0.892, 9.855, 20.236], [7.484, 2.152, 18.486], [0.786, 1.038, 23.792], [0.788, 3.476, 23.731], [9.053, 4.227, 17.805], [2.536, 7.429, 23.369], [4.543, 10.162, 20.036], [7.791, 6.282, 23.794], [9.535, 0.705, 21.982], [6.038, 0.71, 21.98], [0.619, 3.716, 19.584], [9.884, 9.834, 15.785], [9.625, 9.31, 18.211], [9.783, 1.97, 16.645], [9.537, 5.96, 21.976], [9.534, 8.681, 21.789], [4.286, 6.283, 23.79], [6.185, 8.623, 19.708], [7.784, 10.095, 22.276], [6.036, 2.186, 23.361], [8.089, 6.872, 16.669], [2.652, 3.265, 19.476], [7.394, 9.297, 15.027], [2.555, 4.498, 17.832], [2.536, 2.186, 23.36], [4.427, 7.728, 19.479], [2.534, 5.962, 21.975], [9.893, 1.182, 19.216], [1.87, 9.398, 17.779], [7.389, 5.534, 18.221], [7.786, 1.036, 23.796], [9.537, 7.428, 23.369], [0.786, 8.723, 23.745], [6.037, 7.431, 23.371], [3.874, 4.731, 20.092], [7.781, 8.722, 23.747], [10.021, 6.968, 14.432], [8.876, 3.695, 14.808], [7.904, 1.431, 14.469], [0.682, 10.037, 13.943], [9.557, 10.04, 19.841], [2.448, 4.019, 14.078], [3.206, 5.587, 14.068], [4.819, 5.19, 15.756], [6.562, 3.274, 12.94], [8.458, 3.04, 13.178], [1.212, 6.62, 14.222], [6.022, 5.867, 14.046], [6.187, 10.39, 13.058], [5.438, 5.537, 17.917], [8.176, 5.781, 14.685], [4.222, 9.885, 14.788], [3.567, 3.199, 15.332], [1.792, 1.988, 17.741], [0.554, 3.798, 17.009], [1.021, 4.744, 15.029], [7.707, 10.07, 20.216], [6.707, 9.608, 17.902], [7.851, 4.611, 20.058]]}, "structure_after_r2SCAN": {"cell_angstrom": [10.5, 10.5, 29.0], "elements": "O Si O O O O Si O O O Si O O O Si O O Si O Si O Si O O O Si O Si Si O Si Si O O O O Si O O O O O Si O O O O O Si Si Si Si O O O O O O O O Si O O Si Si Si O O Si O Si O O Hf O Hf Hf Hf Hf O Hf O Hf Hf O O Hf O Hf O Hf O Hf O O Hf O O O Hf O Hf O O O O O O O O O O Hf O O O O O O O O O O O Hf Hf Hf O Hf O O Hf O O O O Hf O Hf O Hf O O O O O Dy Ti Ti O Dy O Ti Ti O O O Dy O O O Dy O O O O", "tags": "0101000010011010010001010111010000100011110111101101010110111110100100111122112212211212121122221111122122211221212221111222122111121211122221211111111111111111111111", "positions_angstrom": [[2.121, 7.28, 5.204], [6.856, 9.75, 9.382], [10.264, 1.556, 7.94], [4.863, 1.809, 11.583], [2.691, 8.242, 7.694], [8.355, 8.876, 6.759], [4.831, 10.38, 6.088], [0.05, 10.174, 5.979], [8.665, 4.883, 12.4], [6.27, 8.581, 8.327], [0.687, 0.964, 6.716], [1.455, 6.764, 12.332], [1.243, 2.654, 10.04], [10.127, 7.461, 5.576], [0.609, 7.367, 11.13], [0.096, 8.623, 7.991], [5.405, 4.219, 6.354], [5.936, 5.318, 10.036], [1.073, 3.748, 7.544], [0.381, 2.865, 8.699], [3.674, 9.359, 5.51], [8.538, 1.657, 9.737], [3.021, 3.514, 5.681], [8.018, 9.11, 10.372], [0.8, 4.905, 5.221], [6.169, 2.729, 11.507], [3.825, 7.108, 16.505], [4.957, 9.656, 13.303], [0.868, 6.426, 5.788], [5.764, 3.763, 10.346], [1.425, 3.586, 5.969], [3.498, 0.993, 8.311], [4.831, 1.484, 5.614], [4.603, 10.494, 7.681], [7.55, 0.658, 8.815], [6.742, 6.724, 6.597], [9.913, 8.779, 6.529], [4.023, 2.496, 7.913], [3.253, 0.693, 9.85], [10.068, 2.644, 12.22], [8.931, 10.15, 12.787], [9.797, 6.545, 10.719], [6.857, 8.356, 6.841], [5.319, 6.144, 11.302], [1.562, 7.379, 9.843], [9.287, 3.076, 9.321], [7.519, 5.677, 10.011], [1.055, 6.288, 7.407], [5.99, 6.802, 12.635], [8.408, 6.029, 11.309], [1.317, 7.613, 8.297], [7.693, 10.5, 13.844], [0.813, 2.128, 5.566], [1.4, 0.901, 12.268], [2.126, 0.716, 7.458], [3.822, 10.043, 12.2], [2.097, 3.445, 12.351], [6.137, 9.443, 5.845], [7.568, 2.012, 11.018], [10.571, 8.877, 11.478], [4.371, 0.414, 10.974], [9.63, 0.618, 10.388], [5.192, 8.102, 13.035], [5.452, 5.758, 6.968], [9.239, 9.794, 11.211], [3.242, 7.932, 6.176], [4.287, 6.706, 6.361], [5.588, 10.114, 10.283], [4.372, 2.923, 6.37], [5.309, 5.519, 8.574], [1.09, 2.35, 11.686], [7.581, 7.117, 12.249], [2.18, 7.251, 19.182], [5.958, 1.046, 18.31], [2.745, 3.585, 21.606], [4.496, 4.999, 22.092], [3.308, 8.99, 16.115], [9.333, 3.245, 19.437], [4.495, 10.246, 22.106], [6.25, 6.111, 21.812], [3.678, 1.623, 16.465], [9.744, 3.581, 21.61], [0.995, 4.997, 22.092], [3.75, 6.232, 18.487], [4.341, 10.425, 17.265], [2.745, 0.859, 21.81], [8.421, 8.9, 16.648], [4.494, 8.872, 23.578], [7.935, 2.692, 16.271], [7.991, 3.624, 23.565], [2.833, 9.044, 19.459], [4.344, 2.308, 18.421], [9.746, 2.33, 23.194], [2.745, 8.833, 21.622], [4.492, 3.627, 23.563], [0.996, 10.245, 22.106], [2.074, 0.522, 15.531], [6.003, 1.802, 16.425], [2.043, 8.357, 14.617], [0.56, 0.464, 17.094], [7.094, 4.513, 16.136], [7.997, 4.997, 22.096], [0.995, 6.431, 23.623], [7.67, 7.36, 19.07], [4.496, 1.188, 23.623], [6.242, 3.587, 21.608], [6.243, 8.834, 21.623], [1.108, 10.026, 20.067], [7.651, 2.257, 18.35], [0.996, 1.187, 23.624], [0.998, 3.626, 23.563], [9.228, 4.301, 17.652], [2.746, 7.578, 23.202], [4.767, 10.314, 19.898], [8.001, 6.431, 23.626], [9.745, 0.854, 21.815], [6.248, 0.859, 21.812], [0.809, 3.797, 19.381], [10.03, 9.921, 15.652], [9.816, 9.405, 18.075], [9.957, 2.058, 16.487], [9.747, 6.109, 21.808], [9.744, 8.83, 21.621], [4.495, 6.432, 23.622], [6.402, 8.722, 19.554], [7.994, 10.244, 22.108], [6.246, 2.335, 23.193], [8.313, 6.939, 16.533], [2.855, 3.377, 19.312], [7.539, 9.339, 14.933], [2.75, 4.615, 17.685], [2.746, 2.336, 23.192], [4.634, 7.895, 19.248], [2.744, 6.111, 21.807], [10.068, 1.293, 19.033], [2.008, 9.449, 17.617], [7.581, 5.639, 18.079], [7.996, 1.186, 23.628], [9.747, 7.577, 23.202], [0.996, 8.872, 23.578], [6.247, 7.58, 23.203], [4.079, 4.849, 19.935], [7.991, 8.871, 23.579], [10.177, 7.076, 14.313], [9.034, 3.779, 14.685], [8.059, 1.485, 14.391], [0.825, 10.061, 13.84], [9.755, 10.151, 19.693], [2.628, 4.11, 13.954], [3.409, 5.654, 13.92], [4.973, 5.222, 15.683], [6.635, 3.292, 12.927], [8.561, 3.081, 13.099], [1.368, 6.692, 14.152], [6.174, 5.968, 14.005], [6.324, 10.487, 12.983], [5.632, 5.672, 17.8], [8.33, 5.857, 14.575], [4.446, 9.971, 14.763], [3.722, 3.278, 15.205], [1.972, 2.071, 17.573], [0.742, 3.87, 16.887], [1.208, 4.851, 14.921], [7.908, 10.206, 20.051], [6.894, 9.72, 17.754], [8.061, 4.737, 19.905]]}, "notes_on_the_results": {"known_limit": "Where our DFT code holds a lanthanide's 4f shell in the core, it uses pslibrary's PAW files with an added f projector. That projector was set by agreement with VASP, so a repeat in VASP isn't wholly independent. "}, "run_times": ["melt and quench of 2 cells with the learned potential PET-MAD, 64 runs (166 atoms): 2,446 to 5,198 s each on 4 vCPUs (AMD EPYC, Intel Xeon).", "r²SCAN relaxation in our DFT code, 127 runs (166 atoms): 114 to 1,018 s each on 16 vCPUs (AMD EPYC, Intel Xeon).", "HSE06 single point in our DFT code, 4 runs (166 atoms): 541 to 1,932 s each on 16 vCPUs (AMD EPYC, Intel Xeon)."]}